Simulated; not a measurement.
{"film": "NbSi2", "face": "NbSi₂(10-12)", "precursor": "Nb(CH3)3Cl2", "co_reactants": ["SiH4"], "about": "A calculated cycle of thermal atomic layer deposition (ALD), in growth on one face of the film itself, so it says nothing of nucleation on another material. Its values are calculated, and use a measurement only where they say so. The precursor and the process may never have been tried, and volatility wasn't calculated. * marks an adsorbed species, (g) a gas and (s) a solid. Formulas show which atoms are joined, and no multiple bonds.", "caveat": "In rev-vdW-DF2's tests of this slab with Cl, CO and an adatom, a finer k-mesh than the energies' moved an energy of adsorption by up to 0.006 eV (0.5%), a wider cell (where the site was the same) by 0.01 eV (1.0%), and more held layers by 0.03 eV (2.5%), where the percentages are of those energies' mean size.", "series": ["Thermal ALD on NbSi₂(10-12) with SiH4, in which the metal's precursor changes", "Thermal ALD on NbSi₂(10-12) from Nb(CH3)3Cl2, in which the co-reactant changes", "Thermal ALD from Nb(CH3)3Cl2 and SiH4, in which the film or its face changes"], "method": {"slab": "The slab was cut from the crystal at rev-vdW-DF2's lattice (a = 4.810, c = 6.607 Å), and is 7.6 Å thick, with its lowest 52% of atoms held and Si outermost. In rev-vdW-DF2 it had the lowest surface energy, by only 1 to 3%, of 24 endings of 6 low-index faces that aren't polar, each in its smallest cell, at chemical potentials midway between those of the film's equilibria with its two neighbouring solids.", "dft": "Plane-wave PAW DFT in our DFT code. Each adsorbed fragment and each step was calculated alone on a slab about 11 to 14 Å wide. Learned potentials proposed poses and paths, and rev-vdW-DF2 gave the structures and the adsorbates' harmonic vibrations. r²SCAN+rVV10, optB88-vdW and RPBE are single points on those. optB88-vdW is close kin to rev-vdW-DF2, so their agreement shows little. RPBE has no dispersion, and can leave a molecule unbound on those structures, which acts as a false barrier to its landing, so its kinetics means little for bulky precursors.", "network": "The steps were listed by rule: the loss of each ligand, the scissions of small fragments, chosen transfers of H and of ligands, and the ways to volatile products. A step outside that list may be faster. A metal complex or silane that any of our cycles doses is taken only in the pose in which it lands, even where a step makes it on the face. Some have a form that is lower by 0.2 to about 2 eV, so such a step can be far too slow. No step here joins C* to C2*, which can matter. ", "rates": "Harmonic transition-state theory, on the adsorbates' own modes less a saddle's lowest, with those under 50 cm⁻¹ raised to that, and ideal gases with their full entropy. There's no tunnelling, and equivalent paths count once. Diffusion and a molecule's landing in its adsorbed state are assumed to have no barrier. An atom joins or leaves a solid, with no barrier, as a bare adatom. On a flat face a lone one usually lies well above the solid, so the last ligand may leave more easily at a real step or island. A metal atom can also do so with one of the face's O, as at a kink, and in a further run with one halogen. Either can give etching, which may or may not be real. Where DFT's layers of a compound film's own elements, or of Al or Zn, gather into islands, atoms also pass straight between those and the solids, which can speed etching as well as growth, though a step's values are a lone adatom's. Other atoms first have to leave theirs.", "simulation": "Our own mean-field rate equations, with 15 sites a nm² and nothing fitted to measurements, ran from the clean face for up to 100 cycles. Residues can go on building up for thousands, so even a growth that isn't marked as still changing may later fall, or stop. By-products never return, one with a metal, Si or B but no C or H leaves no faster than its vapour pressure in that functional allows (where it isn't also a reactant, and the calculated solids and 100 Pa of O2 can make it up; RPBE's is often many powers of ten above the others', and can give false etching), and the face keeps its structure. In a cycle, residues stay on top and block the face, and a solid that their chemical potentials favour is only noted. The precursor was also run by itself, on the steps that all its cycles on this face share, and once more with its metal's carbides, nitrides, oxides and phosphides free to grow and one atomic layer of the film within reach. Any carbon of its own can also become graphite, with no barrier, in a third such run, and in no other. In those three its own O, and its N except on a nitride, are crowded as its other fragments are. No other solid has a surface of its own, so the model can miss the growth of an oxide that ends a real window. The cycles ended sooner only where they repeated exactly, or were very slow to integrate. Any others are marked as still changing if their deposit varied by over 5% plus 0.005 atoms a nm² in the last 30, unless they swing. A swing's mean can depend on the time steps. The metal and each calculated compound of the film's two elements can grow, with no barrier to nucleation or to mixing, though a bare metal atom reaches a compound only through its pure solid, and one atomic layer of the earlier film can react in each cycle, or in the whole of a reactant's run by itself. Many windows rest on that depth. Si or B that nothing takes up stays adsorbed, so its dose limits itself by assumption. Bare foreign adatoms that are under 1e-20 a site name no solid, unless the face also holds islands of them, or bare carbon chains.", "crowding": "A fragment's binding weakens as in DFT's layers of it, or of one with the same two or more atoms other than H, and steeply beyond the densest, which a small cell can make too sharp for a large ligand. Any other, and NH3, is raised by the layer's spreading pressure times its van der Waals footprint, and if it's volatile by at most its binding. Any attraction in DFT's layers is left out, unless single atoms gather into islands. A gas with a calculated vapour pressure counts as volatile above 1e-4 Pa, a sharp switch that can itself start or stop the growth. Only this cycle's own layers lend their curves, so another cycle on this face may crowd the same fragment differently. A molecule that may lie on top of the layer takes almost no room, so one that evaporates slowly can pile up past a layer. A metal complex's saddle is raised as its reactants are, and any other by the mean of its two sides. There are no hydrogen bonds between unlike species, so NH3 and H2O are hindered too much. In 5678 of our rev-vdW-DF2 calculations of a fragment or a saddle in a layer of another, made after this rule was chosen, the mean rise was 0.52 eV, and 0.80 eV by this rule, whose mean error was 0.50 eV (77% of the rises' mean size). 40% of those layers were of O, CO, Cl or F, and 75% on pure metals. A full layer can jam, since a step's products need their whole size in it, which can give a false lack of growth. Growth can be very sensitive to those sizes: making one residue 7% smaller cut one cycle's a hundredfold, and giving fragments that differ only in H their own sizes, in place of one, moved some onsets by over 200 K, in several functionals alike. The model also assumes that H crowds only H, that bare metal atoms crowd only each other, that a co-reactant's own O, N, halogen, Si, B, Al or Zn species crowd only each other (but for O beside a halide or oxide precursor), and that all the rest crowd each other. In DFT's layers those groups do crowd each other. The assumption stands in for a real layer's defects and for reactions on top of it, so the groups' amounts can add up to more than a real face holds. One further run has a single group."}, "checks_against_measurements": ["This model missed our pass mark against published processes (70% of each outcome right, and temperatures within 50 K, better than guessing their median and 75% in order). So did an earlier version, whose cases guided its changes. It ran at its own doses, on flat faces, and is fitted to no case, but wasn't built blind to any. Growth counted, self-limited or not, at any temperature that the paper tried, unless one foreign solid stayed favoured. The figures are rev-vdW-DF2's. Its new cases are too few for a pass. Of 6 processes that grew the metal, it grew it in 3, but all of those are just old cases with one more dose. In 6 that grew an oxide or a nitride, it grew no metal, but nothing else either. For 7 precursors, its temperatures of decomposition were a mean 219 K from the published ones (42% of the absolute temperature; +162 K with its sign), or 120 K (23%; +40 K) if their carbon can become graphite, against 85 K for guessing their median. Many of the published ones are only upper bounds, and one is disputed. On the old cases, which are no test of the changes, it grew the metal in 19 of the 24 that did (RPBE in 4, and rev-vdW-DF2 in 2 if every adsorbate crowds every other), and wrongly in 3 of the 11 that didn't. It was off by 78 K (16%; +58 K) in 18 lowest reported temperatures of growth, against 47 K for guessing, and by 267 K (50%; +255 K) in 8 of decomposition, or 126 K (24%; +37 K) with graphite, against 86 K. Temperatures outside 50 to 650 °C count as those ends, and without graphite 9 of the 15 precursors didn't decompose below 650 °C. Most of the processes that grew the metal burn the ligands of Ru, Rh or Ir, and none confirms the model's growth from a chloride, or of a silicide or an aluminide.", "Against the tabulated enthalpies of 26 whole reactions of 12 precursors (halides, carbonyls and RuO₄), for each molecule of precursor, the mean absolute error was 1.57 eV (47% of the mean size) in rev-vdW-DF2, 1.59 (47%) in r²SCAN+rVV10, 1.94 (57%) in optB88-vdW and 1.76 (52%) in RPBE. Every one was too far uphill in every method, so the methods' spread doesn't show this error. VASP repeated three of them in all but RPBE, and was a further 0.05 to 0.36 eV uphill (2% to 13% of the error). In rev-vdW-DF2, 93 differences between them of over 0.3 eV (5.1 on average) were 15% off, and 95% had the right sign. So rev-vdW-DF2 missed our pass mark (0.5 eV and 15%). For 3 that burn two precursors' ligands, the mean absolute error was 5.53 eV (8.9% of the mean size) in rev-vdW-DF2, 4.46 (7.1%) in r²SCAN+rVV10, 5.67 (9.1%) in optB88-vdW and 4.88 (7.8%) in RPBE. So rev-vdW-DF2 missed our pass mark (the same).", "Against 15 barriers of small molecules on Ru, Rh, Ir and NiAl, derived from measurements (three are those of functionals that match molecular beams, one of them RPBE), the mean absolute error was 0.41 eV (46% of the mean size) in rev-vdW-DF2, 0.50 (55%) in r²SCAN+rVV10, 0.35 (39%) in optB88-vdW and 0.16 (18%) in RPBE. On average rev-vdW-DF2 put the 7 from the gas 0.56 eV (77%) too low, the 5 splittings on the surface 0.29 eV (31%) too low and the 3 recombinations 0.28 eV (22%) too high. In rev-vdW-DF2, 29 differences between them of over 0.2 eV (0.87 on average) were 58% off, and 86% had the right sign. So rev-vdW-DF2 missed our pass mark (0.2 eV and 25%, with differences under 50% off and 85% right in sign). RPBE met it. Trends between faces are barely tested. No measured case had a halogen, a precursor or a large ligand, or was on Mo or a silicide.", "Against 9 binding energies of H, O and small molecules on Ru, Rh and Ir, derived from measurements, the mean absolute error was 0.33 eV (29% of the mean size) in rev-vdW-DF2, 0.49 (43%) in r²SCAN+rVV10, 0.33 (29%) in optB88-vdW and 0.29 (25%) in RPBE. In rev-vdW-DF2, all of them were too strong. RPBE's error is mostly that of NH₃ and two alkanes, which it binds too weakly or not at all. So rev-vdW-DF2 missed our pass mark (0.2 eV and 25%, with differences under 50% off and 85% right in sign). Trends between faces are barely tested. No measured case had a halogen, a precursor or a large ligand, or was on Mo or a compound."], "this_network": {"fragments": 58, "steps": {"with a saddle": 87, "with an estimated top": 5, "dropped, since a fragment of theirs falls apart by itself": 1}, "layers": 12}, "how_steps_are_given": "All are for the bare face, and count from reactants that lie apart, so crowding changes them. A rate is the constant times each reactant's coverage, and a landing's is for one site at its dose's pressure. The lists of fastest steps rank only scissions, chosen transfers and desorption, and not additions or most other reverse steps, which may be faster.", "cycle": {"simulation": "rev-vdW-DF2's at 325 °C", "outcome": "self-limited growth, with solid SiC favoured; the precursor by itself deposits more if its residues can form NbC", "its last cycle's balance for each Nb atom, to two figures, without traces but with side reactions, which an endless supply of gas can make huge": "Nb(CH3)3Cl2(g) + 3 SiH4(g) → NbSi2(s) + SiCl2(g) + 0.056 C2H4(g) + 1.4 C2H2(g) + 8.9 H2(g)", "route": "One closed route along that cycle's net flows, for one unit of NbSi2. Others run beside it, so its net reaction needn't be the balance.", "net": {"reaction": "Nb(CH3)3Cl2(g) + 3 SiH4(g) → NbSi2(s) + SiCl2(g) + 3/2 C2H2(g) + 9 H2(g)", "electronic energy, and free energy at 200, 300 and 400 °C with each gas at 1 bar, in eV": {"rev-vdW-DF2": [3.26, -1.62, -2.47, -3.33], "r²SCAN+rVV10": [4.27, -0.6, -1.45, -2.32], "optB88-vdW": [3.77, -1.11, -1.95, -2.82], "RPBE": [3.67, -1.2, -2.05, -2.92]}, "by_other_methods": {"about": "Enthalpy at 298 K, partly from measurement. The gases and the solid's free atoms are in each method, in Gaussians, with rev-vdW-DF2's vibrations. It has no spin–orbit coupling, whose lowering of a heavy atom would put deposition further downhill. No rate or simulation uses it. Against the tabulated enthalpies of 12 reductions of gaseous halides and oxides by H₂, the mean absolute error was 0.46 eV (20% of the mean size) in ωB97M-V, 0.55 (23%) in ωB97M(2) and 0.35 (15%) in CCSD(T). So ωB97M-V missed our pass mark (0.5 eV and 15%). On the 26 reactions by which the slabs' methods were checked, the mean absolute error was 0.72 eV (21% of the mean size) in ωB97M-V, 0.85 (25%) in ωB97M(2) and 0.32 (9.4%) in CCSD(T). On the 3 that burn ligands, the mean absolute error was 1.68 eV (2.7% of the mean size) in ωB97M-V, 1.68 (2.7%) in ωB97M(2) and 0.32 (2.1%) in CCSD(T) (on the 1 that gave a value). No scored case had Rh or Ir.", "enthalpy_at_25_°C_eV": {"CCSD(T)": 2.0, "ωB97M-V": 2.08, "ωB97M(2)": 2.29}}}, "doses": [{"dose": "Nb(CH3)3Cl2", "sum": "Nb(CH3)3Cl2(g) + 3 Si* → NbSi2(s) + SiCl2(g) + 3/2 C2H2(g) + 3 H2(g)", "steps": [{"step": "Nb(CH3)3Cl2(g) → Nb(CH3)3Cl2*", "rev-vdW-DF2": [-1.72, 0.0, 3.7, 3.7, 3.7], "r²SCAN+rVV10": [-1.68, 0.0, 3.7, 3.7, 3.7], "optB88-vdW": [-1.56, 0.0, 3.7, 3.7, 3.7], "RPBE": [0.41, 0.41, -9.9, -9.0, -8.2]}, {"step": "Nb(CH3)3Cl2* → Nb(CH3)2Cl2* + CH3*", "rev-vdW-DF2": [-1.55, 0.16, 11.4, 11.7, 11.9], "r²SCAN+rVV10": [-1.71, 0.17, 11.3, 11.7, 11.9], "optB88-vdW": [-1.53, 0.16, 11.4, 11.7, 11.9], "RPBE": [-1.63, 0.15, 11.6, 11.9, 12.1], "bonds_at_the_saddle": "Nb–C 3.10 Å", "log10_prefactor": 13.2}, {"step": "Nb(CH3)2Cl2* → Nb(CH3)Cl2* + CH3*", "note": "Its top isn't a converged saddle, but is held where a learned potential's was.", "rev-vdW-DF2": [-1.06, 0.02, 12.5, 12.6, 12.6], "r²SCAN+rVV10": [-1.36, 0.02, 12.5, 12.6, 12.6], "optB88-vdW": [-1.02, 0.01, 12.7, 12.7, 12.7], "RPBE": [-1.37, 0.01, 12.7, 12.7, 12.7], "log10_prefactor": 12.8}, {"step": "Nb(CH3)Cl2* → Nb(CH3)Cl* + Cl*", "rev-vdW-DF2": [-0.02, 0.52, 7.6, 8.5, 9.2], "r²SCAN+rVV10": [0.04, 0.71, 5.6, 6.9, 7.8], "optB88-vdW": [0.04, 0.55, 7.3, 8.3, 9.0], "RPBE": [-0.12, 0.46, 8.2, 9.1, 9.7], "bonds_at_the_saddle": "Nb–Cl 3.41 Å", "log10_prefactor": 13.1}, {"step": "Nb(CH3)Cl* → NbCl* + CH3*", "rev-vdW-DF2": [-0.58, 0.57, 7.2, 8.3, 9.0], "r²SCAN+rVV10": [-0.67, 0.68, 6.0, 7.3, 8.2], "optB88-vdW": [-0.57, 0.53, 7.6, 8.6, 9.3], "RPBE": [-0.64, 0.5, 7.9, 8.9, 9.5], "bonds_at_the_saddle": "Nb–C 3.50 Å", "log10_prefactor": 13.3}, {"step": "NbCl* → Nb* + Cl*", "rev-vdW-DF2": [0.78, 1.2, -0.6, 1.6, 3.2], "r²SCAN+rVV10": [0.58, 1.29, -1.5, 0.9, 2.6], "optB88-vdW": [0.82, 1.22, -0.8, 1.4, 3.0], "RPBE": [1.02, 1.38, -2.5, 0.1, 1.9], "bonds_at_the_saddle": "Nb–Cl 3.40 Å", "log10_prefactor": 12.2}, {"step": "CH3* → CH2* + H*", "times": "3", "rev-vdW-DF2": [0.09, 0.91, 4.4, 5.9, 6.9], "r²SCAN+rVV10": [0.06, 0.94, 4.1, 5.6, 6.7], "optB88-vdW": [0.11, 0.94, 4.1, 5.6, 6.7], "RPBE": [0.25, 0.93, 4.2, 5.7, 6.7], "bonds_at_the_saddle": "C–H 1.76 Å", "log10_prefactor": 13.9}, {"step": "CH2* → CH* + H*", "times": "3", "rev-vdW-DF2": [-0.16, 0.54, 8.4, 9.2, 9.8], "r²SCAN+rVV10": [-0.18, 0.64, 7.4, 8.4, 9.1], "optB88-vdW": [-0.17, 0.58, 8.0, 8.9, 9.5], "RPBE": [-0.1, 0.6, 7.8, 8.7, 9.4], "bonds_at_the_saddle": "C–H 1.62 Å", "log10_prefactor": 14.0}, {"step": "2 CH* → C2H2*", "times": "3/2", "rev-vdW-DF2": [0.37, 1.13, 1.4, 3.5, 5.0], "r²SCAN+rVV10": [0.37, 1.32, -0.6, 1.9, 3.6], "optB88-vdW": [0.4, 1.22, 0.5, 2.7, 4.3], "RPBE": [0.22, 1.16, 1.1, 3.3, 4.8], "bonds_at_the_saddle": "C–C 1.82 Å", "log10_prefactor": 13.4}, {"step": "C2H2* → C2H2(g)", "times": "3/2", "rev-vdW-DF2": [2.67, 2.67, -10.6, -5.8, -2.4], "r²SCAN+rVV10": [2.96, 2.96, -13.6, -8.3, -4.5], "optB88-vdW": [2.61, 2.61, -9.9, -5.2, -1.9], "RPBE": [2.07, 2.07, -4.2, -0.5, 2.1], "log10_prefactor": 17.8}, {"step": "Cl* + Si* → SiCl*", "rev-vdW-DF2": [0.1, 0.79, 4.6, 6.1, 7.1], "r²SCAN+rVV10": [0.1, 1.0, 2.4, 4.3, 5.5], "optB88-vdW": [0.16, 0.87, 3.8, 5.4, 6.5], "RPBE": [0.0, 0.83, 4.2, 5.8, 6.8], "bonds_at_the_saddle": "Si–Cl 2.62 Å", "log10_prefactor": 13.0}, {"step": "SiCl* + Cl* → SiCl2*", "rev-vdW-DF2": [0.88, 1.09, 1.5, 3.5, 4.9], "r²SCAN+rVV10": [0.96, 1.26, -0.4, 2.0, 3.6], "optB88-vdW": [0.76, 1.07, 1.7, 3.7, 5.1], "RPBE": [0.69, 0.96, 2.9, 4.7, 5.9], "bonds_at_the_saddle": "Si–Cl 2.34 Å", "log10_prefactor": 13.1}, {"step": "SiCl2* → SiCl2(g)", "rev-vdW-DF2": [2.05, 2.05, -4.3, -0.7, 1.8], "r²SCAN+rVV10": [2.34, 2.34, -7.4, -3.3, -0.4], "optB88-vdW": [2.02, 2.02, -4.0, -0.4, 2.0], "RPBE": [1.42, 1.42, 2.5, 4.9, 6.5], "log10_prefactor": 17.3}, {"step": "2 H* → H2*", "times": "3", "note": "Its top is the highest of several saddles.", "rev-vdW-DF2": [0.68, 1.35, -0.7, 1.9, 3.7], "r²SCAN+rVV10": [0.78, 1.51, -2.5, 0.4, 2.5], "optB88-vdW": [0.68, 1.31, -0.3, 2.2, 4.0], "RPBE": [0.61, 1.27, 0.1, 2.6, 4.3], "bonds_at_the_saddle": "H–H 0.77 Å", "log10_prefactor": 13.7}, {"step": "H2* → H2(g)", "times": "3", "rev-vdW-DF2": [0.23, 0.23, 13.0, 13.1, 13.1], "r²SCAN+rVV10": [0.3, 0.3, 12.4, 12.8, 13.1], "optB88-vdW": [0.16, 0.16, 13.0, 13.1, 13.1], "RPBE": [0.02, 0.02, 13.0, 13.1, 13.1], "log10_prefactor": 15.1}, {"step": "Nb* → Nb(s)", "reaction_energy_eV": {"rev-vdW-DF2": -0.3, "r²SCAN+rVV10": 0.05, "optB88-vdW": -0.34, "RPBE": -0.16}}, {"step": "1/2 Nb(s) + Si* → 1/2 NbSi2(s)", "times": "2", "reaction_energy_eV": {"rev-vdW-DF2": -0.68, "r²SCAN+rVV10": -0.78, "optB88-vdW": -0.56, "RPBE": -0.66}}]}, {"dose": "SiH4", "sum": "3 SiH4(g) → 6 H2(g) + 3 Si*", "steps": [{"step": "SiH4(g) → SiH4*", "times": "3", "rev-vdW-DF2": [-0.85, 0.0, 5.2, 5.1, 5.1], "r²SCAN+rVV10": [-0.91, 0.0, 5.2, 5.1, 5.1], "optB88-vdW": [-0.69, 0.0, 5.2, 5.1, 5.1], "RPBE": [-0.22, 0.0, 4.1, 3.8, 3.6]}, {"step": "SiH4* → SiH3* + H*", "times": "3", "rev-vdW-DF2": [-0.51, 0.03, 13.0, 13.1, 13.1], "r²SCAN+rVV10": [-0.61, 0.04, 13.0, 13.1, 13.1], "optB88-vdW": [-0.59, 0.05, 13.0, 13.0, 13.1], "RPBE": [-0.5, 0.04, 13.0, 13.1, 13.1], "bonds_at_the_saddle": "Si–H 1.98 Å", "log10_prefactor": 13.3}, {"step": "SiH3* → SiH2* + H*", "times": "3", "rev-vdW-DF2": [-0.4, 0.15, 12.4, 12.5, 12.6], "r²SCAN+rVV10": [-0.42, 0.2, 11.9, 12.1, 12.3], "optB88-vdW": [-0.23, 0.34, 10.4, 10.9, 11.2], "RPBE": [-0.38, 0.17, 12.2, 12.3, 12.5], "bonds_at_the_saddle": "Si–H 2.27 Å", "log10_prefactor": 13.9}, {"step": "SiH2* → SiH* + H*", "times": "3", "rev-vdW-DF2": [-0.38, 0.03, 13.0, 13.1, 13.1], "r²SCAN+rVV10": [-0.47, 0.01, 13.0, 13.1, 13.1], "optB88-vdW": [-0.39, 0.04, 13.0, 13.1, 13.1], "RPBE": [-0.31, 0.08, 12.7, 12.8, 12.8], "bonds_at_the_saddle": "Si–H 1.97 Å", "log10_prefactor": 13.3}, {"step": "SiH* → Si* + H*", "times": "3", "rev-vdW-DF2": [0.01, 0.75, 6.1, 7.4, 8.3], "r²SCAN+rVV10": [0.0, 0.91, 4.4, 6.0, 7.1], "optB88-vdW": [-0.05, 0.79, 5.7, 7.1, 8.1], "RPBE": [0.01, 0.77, 5.9, 7.2, 8.2], "bonds_at_the_saddle": "Si–H 1.95 Å", "log10_prefactor": 14.0}, {"step": "2 H* → H2*", "times": "6", "values": "as above"}, {"step": "H2* → H2(g)", "times": "6", "values": "as above"}]}]}, "competing_reactions": {"fastest_steps_of_each_reactant_and_ligand": {"Nb(CH3)3Cl2*": [{"step": "Nb(CH3)3Cl2* → Nb(CH3)2Cl2* + CH3*", "values": "as above"}, {"step": "Nb(CH3)3Cl2* → Nb(CH3)3Cl* + Cl*", "rev-vdW-DF2": [-0.61, 0.26, 10.9, 11.4, 11.7], "r²SCAN+rVV10": [-0.8, 0.27, 10.9, 11.3, 11.7], "optB88-vdW": [-0.46, 0.27, 10.9, 11.3, 11.7], "RPBE": [-0.93, 0.19, 11.7, 12.0, 12.3], "bonds_at_the_saddle": "Nb–Cl 3.38 Å", "log10_prefactor": 13.7}, {"step": "Nb(CH3)3Cl2* → Nb(CH2)(CH3)2Cl2* + H*", "rev-vdW-DF2": [-0.79, 0.49, 9.0, 9.7, 10.2], "r²SCAN+rVV10": [-0.95, 0.53, 8.6, 9.3, 9.9], "optB88-vdW": [-0.72, 0.5, 8.9, 9.6, 10.1], "RPBE": [-1.09, 0.51, 8.7, 9.5, 10.0], "bonds_at_the_saddle": "C–H 1.76 Å", "log10_prefactor": 14.0}, {"step": "Nb(CH3)3Cl2* → Nb(CH3)3Cl2(g)", "rev-vdW-DF2": [1.72, 1.72, 4.0, 7.0, 9.1], "r²SCAN+rVV10": [1.68, 1.68, 4.4, 7.4, 9.4], "optB88-vdW": [1.56, 1.56, 5.6, 8.4, 10.2], "RPBE": [-0.41, 0.0, 13.0, 13.1, 13.1], "log10_prefactor": 22.1}], "SiH4*": [{"step": "SiH4* → SiH3* + H*", "values": "as above"}, {"step": "SiH4* → SiH4(g)", "rev-vdW-DF2": [0.85, 0.85, 7.3, 8.8, 9.9], "r²SCAN+rVV10": [0.91, 0.91, 6.7, 8.3, 9.4], "optB88-vdW": [0.69, 0.69, 9.1, 10.3, 11.1], "RPBE": [0.22, 0.22, 13.0, 13.1, 13.1], "log10_prefactor": 16.3}, {"step": "SiH4* + Cl* → SiH3* + HCl*", "note": "Its top isn't a converged saddle, but is held where a learned potential's was.", "rev-vdW-DF2": [1.16, 1.42, -0.5, 2.1, 3.8], "r²SCAN+rVV10": [1.25, 1.47, -1.0, 1.6, 3.5], "optB88-vdW": [1.04, 1.39, -0.1, 2.3, 4.1], "RPBE": [0.85, 1.31, 0.7, 3.0, 4.7], "log10_prefactor": 14.5}], "CH3*": [{"step": "CH3* → CH2* + H*", "values": "as above"}, {"step": "CH3* → CH3(g)", "rev-vdW-DF2": [2.55, 2.55, -9.3, -4.8, -1.7], "r²SCAN+rVV10": [2.52, 2.52, -8.9, -4.5, -1.4], "optB88-vdW": [2.48, 2.48, -8.6, -4.2, -1.1], "RPBE": [2.03, 2.03, -3.7, -0.2, 2.3], "log10_prefactor": 17.7}]}, "the_precursor_alone": {"gases_given_off_less_taken_up_per_nm2": {"H2(g)": 12, "Nb(CH3)3Cl2(g)": -3.5, "C2H2(g)": 2.4, "HCl(g)": 0.98, "SiCl2(g)": 0.75, "NbCl4(g)": 0.12, "C2H4(g)": 0.086}, "left_on_each_nm2": {"SiCl*": 2.7, "CHC*": 1.9, "Cl*": 1.2, "C2*": 0.81, "Si*": 0.59, "SiCH3*": 0.14}, "one_of_its_routes": "3/7 NbSi2(s) + Nb(CH3)3Cl2(g) → 2/7 Nb5Si3(s) + 3/2 C2H2(g) + 3 H2(g) + 2 Cl*", "steps": [{"step": "Nb(CH3)3Cl2(g) → Nb(CH3)3Cl2*", "values": "as above"}, {"step": "Nb(CH3)3Cl2* → Nb(CH3)2Cl2* + CH3*", "values": "as above"}, {"step": "Nb(CH3)2Cl2* → Nb(CH3)Cl2* + CH3*", "values": "as above"}, {"step": "Nb(CH3)Cl2* → Nb(CH3)Cl* + Cl*", "values": "as above"}, {"step": "Nb(CH3)Cl* → NbCl* + CH3*", "values": "as above"}, {"step": "NbCl* → Nb* + Cl*", "values": "as above"}, {"step": "CH3* → CH2* + H*", "times": "3", "values": "as above"}, {"step": "CH2* → CH* + H*", "times": "3", "values": "as above"}, {"step": "2 CH* → C2H2*", "times": "3/2", "values": "as above"}, {"step": "C2H2* → C2H2(g)", "times": "3/2", "values": "as above"}, {"step": "2 H* → H2*", "times": "3", "values": "as above"}, {"step": "H2* → H2(g)", "times": "3", "values": "as above"}, {"step": "Nb* → Nb(s)", "values": "as above"}, {"step": "5/7 NbSi2(s) → 1/7 Nb5Si3(s) + Si*", "times": "2", "reaction_energy_eV": {"rev-vdW-DF2": 0.27, "r²SCAN+rVV10": 0.28, "optB88-vdW": 0.15, "RPBE": 0.23}}, {"step": "1/2 Nb(s) + Si* → 1/2 NbSi2(s)", "times": "2", "values": "as above"}]}, "by_thermodynamics": {"Nb(CH3)3Cl2": {"reaction": "5/6 NbSi2(s) + Nb(CH3)3Cl2(g) → 11/6 NbC(s) + 7/6 SiC(s) + 1/2 SiCl4(g) + 9/2 H2(g)", "electronic energy, and free energy at 200, 300 and 400 °C with each gas at 1 bar, in eV": {"rev-vdW-DF2": [-1.34, -3.97, -4.34, -4.73], "r²SCAN+rVV10": [-1.01, -3.64, -4.01, -4.39], "optB88-vdW": [-1.41, -4.04, -4.41, -4.79], "RPBE": [0.0, -2.62, -3.0, -3.38]}}, "SiH4": {"reaction": "SiH4(g) → Si(s) + 2 H2(g)", "electronic energy, and free energy at 200, 300 and 400 °C with each gas at 1 bar, in eV": {"rev-vdW-DF2": [-0.24, -0.74, -0.84, -0.94], "r²SCAN+rVV10": [-0.18, -0.69, -0.78, -0.88], "optB88-vdW": [-0.2, -0.7, -0.8, -0.9], "RPBE": [0.0, -0.51, -0.6, -0.7]}}}, "decomposition_in_the_gas": {"method": "Single points in Gaussian bases in our DFT code, on PBE0-D3(BJ) structures, for the single steps that a search with the learned potential OrbMol-v2 found likeliest. Saddles have transition-state theory's rates, and bonds that break without one a ceiling, from rejoining at every collision. Surfaces, chains and routes of several steps aren't counted, and can be far faster. Against 5 measured rates of silanes' and aluminium alkyls' eliminations at high pressure, the rates were off by a mean factor of 18.1 in ωB97M-V, 19.8 in PBE0-D3(BJ) and 86.0 in r²SCAN-D4. So ωB97M-V missed our pass mark (tenfold, with differences under 50% off and 85% right in sign). No transition metal's rate was checked, nor the slowing at low pressure. These rates aren't in the simulation.", "Nb(CH3)3Cl2": {"fastest_at_400_°C": "Nb(CH3)3Cl2 → Nb(CH3)2Cl2 + CH3", "doubts": ["The total lacks Nb(CH3)3Cl2 → Nb(CH3)Cl2 + C2H6, which has no rate but may be faster."], "log10 of a ceiling on the calculated channels' forward rate per second at 200, 300 and 400 °C": {"ωB97M-V": [-1.5, 2.0, 4.1], "PBE0-D3(BJ)": [-1.5, 2.0, 4.1], "r²SCAN-D4": [-1.4, 2.1, 4.1], "ωB97M(2)": [-2.2, 1.2, 3.6], "CCSD(T)": [-1.9, 1.4, 3.7]}}, "SiH4": {"fastest_at_400_°C": "SiH4 → SiH2 + H2", "doubts": ["This molecule is one of the check's. At 837 °C and high pressure, ωB97M-V's rate for single molecules is 7.4 times too slow."], "log10 of the calculated channels' forward rate per second at 200, 300 and 400 °C": {"ωB97M-V": [-13.9, -9.4, -6.3], "PBE0-D3(BJ)": [-14.8, -10.2, -6.9], "r²SCAN-D4": [-15.2, -10.5, -7.2], "ωB97M(2)": [-14.9, -10.2, -7.0], "CCSD(T)": [-14.4, -9.8, -6.7]}}}}, "simulated_growth": {"about": "Simulated every 25 °C. Growth is the metal's atoms a nm² in the last cycle, and counts from 0.15. That deposit may then still be changing, by tenfold or more. What one reactant deposits otherwise is named at about that share, and etching is a net loss of the metal. Such rates assume an endless supply of gas. Self-limited growth needn't be saturated, since the cycle may clear the residues that stop a reactant by itself. A window is where growth is self-limited, the metal's share of the deposit is within 9 at.% of the film's, the precursor doesn't go on depositing with its residues, and no foreign solid is named. One is named only if it's favoured at the end of every dose (in unlimited growth, of the precursor's), among the elements and the incomplete set of compounds, nearly all binary, that were calculated. The face also has to hold over one atom a nm² of each of its foreign elements, even if only in whole ligands, so a solid may be favoured within a window too. Of several, the one that gains most for each of its atoms is named, though another may be more stable. Where the cycles swing, and no solid passes that test in all of them, one that passes it in over half of them is named. All four functionals put every checked deposition from a halide, a carbonyl or RuO4 too far uphill, by about half of its enthalpy's mean size, so a lack of growth, or etching, may be false even where they agree.", "doubt": "Any metal from the precursor by itself grows at this compound face's rates, though it would soon cover the face, so such growth may be false. The precursor's carbon has no sink in the model's main runs, so any that stays shuts the face, and limits the growth by assumption. A lack of deposition by the precursor alone, or a window's upper end, is therefore no sign that it's stable. Near or below the simulated amounts of Si*, DFT's layers rebuild the face or react, so their saturation is unsure, and a real face may go on reacting. Whether rev-vdW-DF2 has a window rests on which adsorbates are assumed to crowd each other.", "rev-vdW-DF2": {"Nb in a cycle": [0.081, 0.0069, 0.025, 0.068, 0.32, 0.86, 2.1], "Si in a cycle": [0.16, 0.014, 0.051, 0.14, 0.64, 1.7, 4.3], "Nb from the precursor alone, with no sink for its carbon": [0, 0.017, 0.015, 0.03, 0, 0.0051, 0.0069], "the same if its residues can form solids": [0, 0.017, 0.025, 0.038, 0.15, 0.45, 1.3], "Nb from the precursor alone, if its residues can form solids, and its carbon graphite, with no barrier": [0, 0.017, 0, 0.019, 0.2, 1.1, 4.1], "still_changing_in_the_last_cycle": "50 °C", "C left in broken ligands by its first dose": [5.2, 6.1, 6.7, 6.9, 6.8, 6.3, 5.5], "at_100_°C_where_the_cycles_give_no_growth": {"left_on_each_nm2": {"Si*": 10, "NbCl*": 4.4, "H*": 2.7, "SiH*": 0.44}, "most_limiting_step": "Nb(CH3)* → Nb* + CH3*, in the dose and purge of SiH4. Its barrier on the bare face is 0.56 eV. Made ten times faster both ways, it raises the growth a few cycles later from 0.08 to 0.21, the most of 20 tried that pile up no residue. It makes a bare adatom, which real growth may not need."}}, "r²SCAN+rVV10": {"°C": [100, 150, 200, 250, 300, 350, 400], "Nb in a cycle": [0, 0.12, 0, 0.017, 0.04, 0.19, 0.55], "Si in a cycle": [0.0056, 0.25, 0.0059, 0.034, 0.08, 0.39, 1.1], "Nb from the precursor alone, with no sink for its carbon": [0, 0.01, 0, 0.013, 0.018, 0, 0], "the same if its residues can form solids": [0, 0.01, 0, 0.026, 0.024, 0.073, 0.26], "Nb from the precursor alone, if its residues can form solids, and its carbon graphite, with no barrier": [0, 0.01, 0, 0.021, 0.0096, 0.13, 0.66], "still_changing_in_the_last_cycle": "175 °C", "earlier_cycles_that_did_grow_where_the_last_doesn't,_if_ten_or_more": {"175 °C": 58, "200 °C": 13}, "where_the_layer_swings_from_cycle_to_cycle_so_that_the_last_ones'_mean_is_given": "300 °C", "C left in broken ligands by its first dose": [4.7, 5.1, 5.6, 6.7, 6.6, 6.5, 6.2], "at_325_°C_where_the_cycles_give_no_growth": {"left_on_each_nm2": {"Si*": 16, "CHC*": 3.8, "H*": 0.066}, "most_limiting_step": "C2H2* → C2H2(g), in the dose and purge of Nb(CH3)3Cl2. Its barrier on the bare face is 2.96 eV. Made ten times faster both ways, it raises the growth a few cycles later from 0.088 to 0.54, the most of 20 tried that pile up no residue."}}, "optB88-vdW": {"°C": [100, 150, 200, 250, 300, 350, 400], "Nb in a cycle": [0.27, 0, 0.017, 0.072, 0.23, 0.59, 1.3], "Si in a cycle": [0.55, 0, 0.034, 0.14, 0.46, 1.2, 2.5], "Nb from the precursor alone, with no sink for its carbon": [0, 0.019, 0.009, 0.02, 0, 0, 0], "the same if its residues can form solids": [0, 0.019, 0.023, 0.024, 0.083, 0.23, 0.66], "Nb from the precursor alone, if its residues can form solids, and its carbon graphite, with no barrier": [0, 0.019, 0.015, 0.022, 0.15, 0.73, 2.5], "earlier_cycles_that_did_grow_where_the_last_doesn't,_if_ten_or_more": {"150 °C": 11}, "C left in broken ligands by its first dose": [4.6, 5.6, 6.5, 7.0, 6.7, 6.1, 5.5], "at_50_°C_where_the_cycles_give_no_growth": {"left_on_each_nm2": {"H*": 4.6, "CH3*": 4.4, "SiH*": 3.9, "NbCl*": 0.85}}}, "RPBE": {"°C": [100, 150, 200, 250, 300, 350, 400], "Nb in a cycle": [0, 0, 0, 0, 0, 0, 0], "Si in a cycle": [0, 0, 0, 0, 0, 0, 0], "Nb from the precursor alone, with no sink for its carbon": [0, 0, 0, 0, 0, 0, 0], "Nb from the precursor alone, if its residues can form solids, and its carbon graphite, with no barrier": [0, 0, 0, 0, 0, 0, 0], "C left in broken ligands by its first dose": [0, 0, 0, 0, 0, 0, 0], "at_400_°C_where_the_cycles_give_no_growth": {"left_on_each_nm2": {"Si*": 16}, "most_limiting_step": "Nb(CH3)3Cl2* → Nb(CH3)3Cl* + Cl*, in the dose and purge of Nb(CH3)3Cl2. Its barrier on the bare face is 0.19 eV. Made ten times faster both ways, it raises the growth a few cycles later from 3.1e-08 to 1e-07, the most of 26 tried that pile up no residue."}}, "rev-vdW-DF2, if every adsorbate crowds every other": {"50 to 75 °C": "no growth of NbSi2", "100 °C": "no growth of NbSi2, with solid SiC favoured", "225 to 275 °C": "no growth of NbSi2", "300 to 650 °C": "no growth of NbSi2; the precursor by itself deposits more if its residues can form NbC"}, "rev-vdW-DF2, if a metal atom can join or leave the film with one halogen, as at a kink": {"50 °C": "self-limited growth, off the film's composition", "100 to 125 °C": "self-limited growth, with solid SiC favoured", "150 to 250 °C": "no growth of NbSi2, with solid SiC favoured", "275 to 300 °C": "self-limited growth, with solid SiC favoured", "325 °C": "self-limited growth, with solid SiC favoured; the precursor by itself deposits more if its residues can form NbC", "350 to 375 °C": "self-limited growth, with solid C favoured; the precursor by itself deposits more if its residues can form NbC", "400 °C": "self-limited growth, with solid SiC favoured; the precursor by itself deposits more if its residues can form NbC", "425 to 650 °C": "self-limited growth, with solid C favoured; the precursor by itself deposits more if its residues can form NbC"}}, "one_simulated_cycle": {"about": "Cycle 7 of rev-vdW-DF2's simulation at 325 °C, on each nm². Only the largest amounts are given.", "doses": [{"dose": "Nb(CH3)3Cl2", "gases_given_off_less_taken_up": {"H2(g)": 1.7, "C2H2(g)": 0.67, "Nb(CH3)3Cl2(g)": -0.54, "SiCl2(g)": 0.54}, "left_after_its_purge": {"Si*": 14, "CHC*": 3.6, "C2*": 0.17}, "change_in_solids": {"NbSi2(s)": 0.54}}, {"dose": "SiH4", "gases_given_off_less_taken_up": {"H2(g)": 3.2, "SiH4(g)": -1.6, "C2H2(g)": 0.12, "C2H4(g)": 0.029}, "left_after_its_purge": {"Si*": 16, "CHC*": 3.4, "C2*": 0.2}, "change_in_solids": {}}]}, "simulated_window_up_to_400_°C": {"rev-vdW-DF2": "none", "r²SCAN+rVV10": "none", "optB88-vdW": "none", "RPBE": "none", "agreement": "No functional has one.", "rev-vdW-DF2, if every adsorbate crowds every other": "125 to 200 °C", "rev-vdW-DF2, if a metal atom can join or leave the film with one halogen, as at a kink": "75 °C", "self-limited growth, without the window's other conditions": {"rev-vdW-DF2": "125 and 275 to 400 °C", "r²SCAN+rVV10": "350 to 400 °C", "RPBE": "none"}}}